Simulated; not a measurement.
{"formula": "Hf2TaMn3", "space_group": "P6_3/mmc", "property": "electric field gradients and quadrupole couplings", "method": {"name": "r²SCAN", "program": "dft", "known_error": "In our tests on 74 crystals, none a known magnet or with a U, 83 quadrupole couplings lay typically 10% from the measured ones, but small ones can be far off, and in four salts with nearly degenerate d orbitals Fe's Mössbauer splittings were mostly 1.6 to 3 times too large."}, "notes": ["The gradients are for atoms at rest. Vzz is the tensor's principal value of largest size. A coupling is the size of eQVzz/h, for the isotope's tabulated quadrupole moment Q (Stone, IAEA, INDC(NDS)-0833, 2021).", "Spin–orbit coupling is left out, which can move the gradients at and beside Hf and Ta. In our tests it moved some heavy elements' by next to nothing, and Bi's in Bi₂Se₃ by over half.", "The remaining notes are on the crystal's structure and ground state.", "r²SCAN can give a metal moments that are too large, or that the real one lacks, and can choose the wrong order."], "caution": "Some of these results are doubtful; see the notes after them.", "structure": {"cell": {"a": 5.155, "c": 8.687}, "sites": [["Hf", "4f", "1/3", "2/3", 0.0666], ["Ta", "2a", 0, 0, 0], ["Mn", "6h", 0.8287, 0.6574, 0.25]], "relaxed_in": "r²SCAN", "starting_structure": "a calculated one, made by putting other elements into a structure from the Materials Project or the Crystallography Open Database and relaxing it with the learned potential PET-OMat"}, "values": {"sites": {"Hf": {"Vzz_1e21_V_per_m2": 3.94, "asymmetry": 0.18, "isotope": "177Hf", "quadrupole_coupling_size_MHz": 321, "highest_NQR_line_MHz": 68.5}, "Ta": {"Vzz_1e21_V_per_m2": -11.6, "asymmetry": 0.41, "isotope": "181Ta", "quadrupole_coupling_size_MHz": 892, "highest_NQR_line_MHz": 188}, "Mn": {"Vzz_1e21_V_per_m2": -1.68, "asymmetry": 0.2, "Vzz_axis": "along c", "isotope": "55Mn", "quadrupole_coupling_size_MHz": 13.4, "highest_NQR_line_MHz": 4.0}}}, "ground_state": {"method": "r²SCAN", "program": "dft", "energy_above_hull_meV_per_atom": 12, "magnetic_order": "antiferromagnetic"}, "notes_on_the_results": {"notes": ["By Löwdin's projections, Mn's d orbitals hold 5.71 electrons, and dxy + dx²−y² − (dxz + dyz)/2 − dz² is −0.02, with z along the axis of Vzz. These counts move charge from anions to cations, so they compare only between sites with like neighbours, and to about 0.03 electron. A positive imbalance makes Vzz more positive, but uneven p orbitals, which aren't counted, often outweigh it.", "At Hf and Ta, a coarser mesh of k-points may change the gradient by up to a quarter, or by 0.04 × 10²¹ V/m² where it is small.", "The gradients are those of the magnetic state, whose order, uneven filling of the orbitals or slight distortion can give a site a gradient or an asymmetry that the structure's symmetry forbids. Where it makes a site's atoms differ, the largest is given. Vzz runs from −1.68 to −1.33 at Mn. An NQR line leaves out the hyperfine field of that order, which would split it.", "The remaining notes are on the crystal's structure and ground state.", "A non-collinear magnetic order, of which none was calculated, is likely to be lower.", "In its magnetic order, a distortion strains the crystal by up to 1.4% and shifts atoms by up to 0.04 Å, which is averaged out in the structure that is given."]}, "run_times": {"this_property": ["r²SCAN single point with electric field gradients, 2 runs (24 atoms, spin-polarised): 84 s (224 k-points) and 1.7 min (504 k-points) on 16 vCPUs (AMD EPYC).", "r²SCAN single point (24 atoms, 224 k-points, spin-polarised): 2.0 min on 16 vCPUs (AMD EPYC).", "Together these used 82 vCPU-minutes."]}}